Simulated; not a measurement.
{"fragment": "Al(CH3CH(CH2)CH3)2Cp", "formula": "AlC13H23", "abbreviations": {"CH3CH(CH2)CH3": "isobutyl, C4H9", "Cp": "cyclopentadienyl, C5H5"}, "face": "RuAl(110)", "about": "Part of a network of reactions for the thermal atomic layer deposition of RuAl on itself. The slab was cut from the crystal at rev-vdW-DF2's lattice (a = 2.993 Å), and is 6.3 Å thick, with its lowest 50% of atoms held and Al and Ru outermost. In rev-vdW-DF2 its surface energy is 42% above that of the lowest face that was tried, (100), at chemical potentials midway between those of the film's equilibria with its two neighbouring solids. In rev-vdW-DF2's tests of this slab with Cl, CO and an adatom, a finer k-mesh than the energies' moved an energy of adsorption by up to 0.007 eV (0.4%), a wider cell (where the site was the same) by 0.01 eV (0.6%), and more held layers by 0.05 eV (2.7%), where the percentages are of those energies' mean size. The clean slab has no moment in rev-vdW-DF2, but r²SCAN+rVV10 has a magnetic state that is 1 meV an atom lower, which isn't used.", "method": "Plane-wave PAW DFT. rev-vdW-DF2 made the structures and vibrations, from starts that learned potentials proposed, and r²SCAN+rVV10, optB88-vdW and RPBE are single points on those structures. optB88-vdW is close kin to rev-vdW-DF2, so their agreement shows little, and RPBE has no dispersion, so it binds large fragments too weakly. A star marks what is adsorbed. Each fragment is alone in its cell on a clean face, where a film that grows is crowded and rough. Energies are electronic, with no zero-point energy unless they say so. The slab is Al56Ru56, with its lowest 56 atoms held, in a cell of 1.77 nm² by 25 Å, with a dipole correction. Its k-mesh is 2×2 shifted for structures and 3×3 shifted for energies, which are extrapolated from a Gaussian smearing of 0.2 eV. Each energy had a search for lower electronic states. rev-vdW-DF2's also tested for a magnet, and the other methods have spin only where it found one. Free molecules and solids were relaxed in rev-vdW-DF2 too, in cells and meshes of their own, and each method has one cutoff for them and the slab. Atoms count as bonded within 1.22 times the sum of their covalent radii plus 0.1 Å, and hollows of different stacking aren't told apart. Wavenumbers are with the slab held still, so by the reduced mass the stretch of a bond to one of its atoms is too low, by up to about half where that atom is much the lighter.", "search": "The learned potential PET-MAD relaxed 112 starts, which were made by docking it at random sites. It then tried 96 changes to the lowest. Another learned potential relaxed 144 more starts. DFT relaxed 5 of the proposed structures. Its state came from none of those searches' starts, but from a second search or a saddle's descent.", "known_errors": ["Against 9 binding energies of H, O and small molecules on Ru, Rh and Ir, derived from measurements, the mean absolute error was 0.33 eV (29% of the mean size) in rev-vdW-DF2, 0.49 (43%) in r²SCAN+rVV10, 0.33 (29%) in optB88-vdW and 0.29 (25%) in RPBE. In rev-vdW-DF2, all of them were too strong. RPBE's error is mostly that of NH₃ and two alkanes, which it binds too weakly or not at all. In rev-vdW-DF2, 7 differences between them of over 0.2 eV (0.61 on average) were 25% off, and 100% had the right sign. So rev-vdW-DF2 missed our pass mark (0.2 eV and 25%, with differences under 50% off and 85% right in sign). Trends between faces are barely tested. No measured case had a halogen, a precursor or a large ligand, or was on Mo or a compound.", "In all 26 whole reactions that were checked against tabulated enthalpies (of metal halides, carbonyls and RuO₄), all four methods put the way from the gaseous precursor to the film too far uphill, by a mean 1.6 to 1.9 eV a molecule (47% to 57% of the mean size). Their spread doesn't show this error, and how it's shared among the steps is unknown.", "A random 75 early fragments were searched again, about three times as hard and from another seed. In rev-vdW-DF2 that found a state over 0.1 eV lower (3% of a mean formation energy) in 6 of them, by at most 0.8 eV. The larger ones among them had had about 50 to 65 starts on PET-MAD, where later ones have 112."], "first_starts_that_became_something_else_on_PET-MAD": {"Al(CH3CH(CH2)CH3)2* + (Cp)*": 4, "Al(cyclo[CCHCHCHCH])(CH3CH(CH2)CH3)2* + H*": 4, "Al(CH3CH(CH2)CH3)(Cp)* + CH3CH(CH2)CH3*": 2, "Al(CH3CH(CH2)CH3)2* + cyclo[CCHCHCHCH]* + H*": 2, "others": 1}, "adsorption_energy_eV": {"reaction": "Al(CH3CH(CH2)CH3)2Cp(g) → Al(CH3CH(CH2)CH3)2(Cp)*", "rev-vdW-DF2": -3.45, "r²SCAN+rVV10": -3.86, "optB88-vdW": -3.24, "RPBE": -0.63, "range": "3.23 eV, 116% of their mean size (0.62 eV without RPBE)", "signs": "agree"}, "formation_energy_eV": {"reaction": "Al(solid) + 13 CH4(g) → Al(CH3CH(CH2)CH3)2(Cp)* + 14.5 H2(g)", "rev-vdW-DF2": 7.45, "r²SCAN+rVV10": 8.4, "optB88-vdW": 7.42, "RPBE": 12.22, "range": "4.80 eV, 54% of their mean size (0.98 eV without RPBE)", "signs": "agree"}, "desorption": {"about": "Whole, by detailed balance with an ideal gas, assuming that every collision sticks with no barrier, on 15 sites a nm². It may react sooner. The adsorbate's atoms vibrate harmonically on a rigid slab, with imaginary modes and those under 50 cm⁻¹ raised to that, which understates the entropy of what is loosely bound.", "°C": [200, 300, 400], "rev-vdW-DF2_zero_point_change_on_adsorbing_eV": -0.13, "free_energy_of_adsorption_at_10_Pa_eV": {"rev-vdW-DF2": [-1.86, -1.5, -1.15], "r²SCAN+rVV10": [-2.28, -1.92, -1.56], "optB88-vdW": [-1.65, -1.29, -0.94]}, "log10_rate_constant_per_s": {"rev-vdW-DF2": [-16.1, -9.5, -4.9], "r²SCAN+rVV10": [-20.5, -13.2, -8.0], "optB88-vdW": [-13.9, -7.7, -3.4], "range": [6.6, 5.5, 4.6]}, "unbound_at_this_structure_or_too_weakly_bound_for_a_rate_in": ["RPBE"]}, "in_rev-vdW-DF2": {"bonded": "Al to 1 Al and 2 Ru; C to 1 Ru (×6); H to 1 Ru (×2)", "bonds_to_the_slab_Å": {"Al1–Al(s)": [2.63], "Al1–Ru(s)": [2.66, 2.66], "C2–Ru(s)": [2.52], "H4–Ru(s)": [1.95], "C15–Ru(s)": [2.52], "H17–Ru(s)": [1.95], "C28–Ru(s)": [2.23], "C32–Ru(s)": [2.23], "C34–Ru(s)": [2.26], "C36–Ru(s)": [2.26]}, "own_bonds_Å": {"Al1–C2": 2.01, "C2–H4": 1.16, "C2–C5": 1.54, "C5–C7": 1.53, "C5–C11": 1.53, "Al1–C15": 2.01, "C15–H17": 1.16, "C15–C18": 1.54, "C18–C20": 1.53, "C18–C24": 1.53, "Al1–C30": 2.06, "C28–C30": 1.52, "C30–C32": 1.52, "C32–C34": 1.44, "C28–C36": 1.44, "C34–C36": 1.49}, "bader_charge_e": "not given, as its basins were doubtful", "work_function_eV": {"clean": 4.91, "with_it": 4.2}, "d_band_centre_of_the_bonded_atoms_when_clean_eV": -0.83, "largest_move_of_a_slab_atom_Å": 0.17, "wavenumbers_cm-1": "44 49 78 85 88 93 121 123 145 145 162 188 213 227 236 242 248 251 274 291 302 334 347 364 372 386 387 432 434 497 512 553 582 607 609 722 734 783 796 809 810 873 875 876 901 910 920 921 930 930 947 950 981 985 998 1034 1042 1059 1063 1129 1132 1135 1138 1143 1187 1190 1220 1269 1272 1272 1297 1303 1309 1317 1318 1334 1357 1358 1358 1359 1362 1364 1416 1417 1438 1442 1443 1444 2327 2331 2660 2661 2751 2891 2894 2917 2917 2925 2930 2948 2949 2986 2987 2999 2999 3004 3004 3051 3061 3078 3081", "poses_and_their_eV_above_it_on_the_structures_mesh": [["Al to 1 Al and 2 Ru; C to 1 Ru (×6); H to 1 Ru (×2)", 0.0], ["Al to 1 Al and 2 Ru; C to 1 Ru (×5); H to 1 Ru", 0.09], ["Al to 1 Al and 2 Ru; C to 1 Ru (×5); H to 1 Ru", 0.13], ["Al to 1 Al and 2 Ru; C to 1 Ru (×5); H to 1 Ru", 0.17]], "structure_Å": "Al1 0.00 0.00 2.14; C2 -0.88 -1.74 2.62; H3 -0.09 -2.29 3.17; H4 -1.05 -2.51 1.77; C5 -2.20 -1.75 3.41; H6 -2.86 -0.95 3.01; C7 -1.94 -1.44 4.89; H8 -1.42 -0.48 5.01; H9 -1.30 -2.22 5.34; H10 -2.88 -1.40 5.46; C11 -2.96 -3.06 3.26; H12 -3.92 -3.06 3.80; H13 -2.36 -3.92 3.59; H14 -3.22 -3.25 2.18; C15 1.93 0.26 2.62; H16 2.19 -0.66 3.18; H17 2.72 0.16 1.77; C18 2.37 1.51 3.41; H19 1.85 2.39 2.99; C20 1.99 1.38 4.88; H21 0.91 1.21 5.00; H22 2.26 2.28 5.45; H23 2.51 0.52 5.34; C24 3.87 1.79 3.26; H25 4.18 2.69 3.80; H26 4.14 1.96 2.18; H27 4.48 0.93 3.60; C28 -0.71 3.07 2.22; H29 0.19 3.45 2.70; C30 -1.17 1.65 2.55; H31 -1.10 1.55 3.66; C32 -2.66 1.69 2.22; H33 -3.32 0.97 2.70; C34 -3.08 3.06 2.09; H35 -4.02 3.43 2.49; C36 -1.86 3.92 2.08; H37 -1.90 4.93 2.49; Al(s) -0.83 1.17 -0.06; Ru(s) 1.70 0.29 0.11; Ru(s) -0.85 -1.50 0.11; Ru(s) -0.79 3.75 0.11; Ru(s) -3.28 1.99 0.11"}, "notes_on_the_results": {"doubts": ["It has a ring that lies on the slab, and holds its Al by only one carbon, so it's well on the way to splitting."]}, "run_times": ["a search for a fragment's poses with the learned potential PET-MAD (149 atoms): 1,836 s on 16 vCPUs (Intel Xeon).", "relaxations with a learned potential, and not DFT (149 atoms): 58 s on one shared H100.", "rev-vdW-DF2 relaxation of a slab, 6 runs (112 to 149 atoms): 59 to 672 s each on 16 vCPUs (AMD EPYC, Intel Xeon).", "rev-vdW-DF2 single point on a slab, with a search for lower electronic states, 4 runs (112 to 149 atoms): 43 to 1,091 s each on 16 vCPUs (AMD EPYC, Intel Xeon).", "r²SCAN+rVV10 single point on a slab, with a search for lower electronic states, 2 runs (112 to 149 atoms): 177 to 238 s each on 16 vCPUs (AMD EPYC).", "optB88-vdW single point on a slab, with a search for lower electronic states, 2 runs (112 to 149 atoms): 118 to 302 s each on 16 vCPUs (Intel Xeon).", "RPBE single point on a slab, with a search for lower electronic states, 2 runs (112 to 149 atoms): 69 to 112 s each on 16 vCPUs (AMD EPYC).", "rev-vdW-DF2 force constants of an adsorbate by finite differences in the DFT code, 7 runs (149 atoms): 855 to 1,808 s each on 16 vCPUs (AMD EPYC, Intel Xeon)."]}